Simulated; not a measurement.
{"property": "capture of carriers at a defect's level", "host": "monoclinic HfO₂", "formula": "HfO2", "space_group": "P2_1/c", "defect": "Sc on a site of Hf next to Si on a site of Hf", "symbol": "Sc_Hf–Si_Hf", "level": "(+2/+1)", "series": ["Capture at the levels of Sc_Hf–Si_Hf in monoclinic HfO₂", "Capture at the (+2/+1) level of Sc_Hf in monoclinic HfO₂, alone and with a neighbouring defect", "Capture at the (+2/+1) level of Si_Hf in monoclinic HfO₂, alone and with a neighbouring defect"], "method": "Every value is calculated by DFT, and not measured, in our plane-wave PAW DFT code. Each is under its method's name: the screened hybrid HSE06; DD-r²SCAN, which is r²SCAN with a share of 1/ε∞ = 0.22 of unscreened exact exchange; the middle-range hybrid HISS; or plain r²SCAN, whose gap is too narrow. The cell has 144 sites, on r²SCAN's lattice, with one mean-value k-point and smooth cutoffs centred on 510 eV (HSE06 and HISS) and 540 eV (DD-r²SCAN and r²SCAN). Each charge's start came from a search of many sites, shapes and spins in r²SCAN and HSE06, on an earlier build. HSE06 relaxed those starts. To find two states that a downhill path joins, one charge's structure is then given the other charge and relaxed. Each method relaxed both states at those spins, and followed each along the line through the minima, with closed shells kept unpolarised. Lower electronic states were searched for at both minima's structures, and not at the other points. The points take a looser SCF tolerance than the default, which moved a test's energy by under 0.2 meV. Where the carrier leaves its orbital on the defect, the difference of the two curves is extended as a straight line. Levels have Kumagai and Oba's correction (Phys. Rev. B 89, 195205), and count from that method's own band edges. The ions beyond the cell are added, as a second vibration that a point charge displaces, to the relaxation energies, Huang–Rhys factors, light, barriers and cross-sections. Cross-sections follow Alkauskas, Yan and Van de Walle (Phys. Rev. B 90, 075202), on each method's anharmonic curves. All take HSE06's electron–phonon coupling with the bands within 26 meV of the edge, uncorrected for the cell's charge, and a point charge's Sommerfeld factor at HSE06's harmonic mean mass. That analysis is by our own code. There is no spin–orbit coupling, dispersion term, vibrational entropy or narrowing of the gap by vibrations.", "lab_check": {"result": "This kind missed most of the marks that were set before it was compared with measurements. Only its levels passed. The figures are HSE06's, mostly for Si, Ge and GaN, and no gate oxide or silicon nitride was checked.", "levels": "Passed in HSE06 and DD-r²SCAN, and missed in the other two. 55 of 57 were found, and missed by 0.13 eV on average (10% of the gap), and by up to 0.67. DD-r²SCAN's missed by 0.13, HISS's by 0.18 and r²SCAN's by 0.28. Differences within a host missed by 0.14 eV, which is 90% of their mean size, though those over 0.2 eV had the right sign in 93% of pairs. The only three in oxides (Ga₂O₃ and ZnO) were all about 0.4 eV too shallow (34 to 71% of their depth). HSE06's gaps of GaN and AlN are 8% too narrow, and the other hybrids' 5 to 16% too wide. Oxides' gaps may be further off.", "relaxation_energies": "Missed. 20 were too large by 0.17 eV on average (53% of the measured mean), as an offset and not a factor, and the other hybrids' were larger still. In GaN about 0.07 eV of that comes from how the measured ones are defined. Changes within a host were good to 28%, and those over 0.1 eV had the right sign in 96% of pairs. Ten phonon energies were 37% too low, largely as they leave out the ions beyond the cell.", "light": "Missed. All 16 energies were too low, by 0.45 eV on average (17%; DD-r²SCAN's missed by 12% and HISS's by 11%) and by up to 1.3 in ZnO, though changes over 0.2 eV within a host all had the right sign. Ten widths in GaN were within 11% on average, but their order was unreliable.", "cross_sections": "Missed badly. 30 of 44 got a value. The 16 that release under three times their relaxation energy were off by a median factor of 10, and by up to 10⁵. The other 14 were off by a median factor of about 6,000, and by up to 10¹⁰ or more, nearly all too low, as were all 7 at attractive centres.", "barriers": "Missed. The cross-sections' own had a value for only 11, which missed by 0.02 eV on average, or as much as their size. Of the 16 classical barriers on the curves, 8 were under 0.1 eV, and the rest were 0.12 to 2.3 eV. So a high barrier or a small cross-section here doesn't show that the real capture is slow."}, "known_error": "A random sample, of 69 levels of 25 defects, was repeated in HSE06 in a cell about twice as large, at one k-point. In gaps over 2 eV the levels moved by 0.3% of the gap on average, the relaxation energies by 1.5% of their mean and the barriers by 5% of theirs. In narrower gaps those were 1.3%, 7% and 27%, the last mostly in a few cases. Cross-sections typically moved under twofold, but at worst by over 10⁵ (in Ge). By the later, fuller set of those repeats, about one in nine distances between the minima, and one in seven Huang–Rhys factors, moved by 10% or more. Searching 26 crossings in all coordinates changed their barriers by about 20% of their mean, and lowered 5 by over 0.1 eV. In a small cell, VASP's HSE06 repeated 172 sums of the two relaxation energies to 0.3% of their mean in the wider gaps, and to 0.5% in the narrower. In one more it ended in another electronic state, and was 55% higher. A barrier that rests on an extended curve is rough. Searching 61 defects again, with three times the random moves, found a lower state at 7 of their 183 stable charges (4%).", "definitions": "Q is the mass-weighted distance along the straight line from the higher charge's minimum (x = 0) to the lower's (x = 1). A charge's relaxation energy is its energy at the other's structure above its own minimum. Its phonon energy is from the cell's curvature along Q about that minimum, and its Huang–Rhys factor counts the phonons in its relaxation. A barrier on the curves is the least classical energy at which the two states meet, with the carrier at its band's edge. Tunnelling or a crossing off the line can make a real activation energy far lower, and a repulsive centre's field adds to it. Marcus's is (released − λ)²/4λ, for the mean relaxation energy λ, where the two are within twofold. A capture is inverted if it releases more than the final charge's relaxation energy. Light's energies are vertical ones, between the level and that band's edge. They're given where they lie in the gap and both charges keep the carrier on the defect, and don't show that it glows. A width is at half height, for a Gaussian. It takes one vibration along the line for all those in the cell, and so is narrower than they would give wherever soft and stiff ones both take part. A cross-section is for direct capture by many phonons alone, into one final structure, and is the coefficient over √(3kT/m), with the density-of-states mass. It leaves out capture through excited or hydrogen-like states, other vibrations, Auger capture and light, so a real one can be far larger. The carrier is taken to be in its band, though many oxides trap holes by themselves. A host's atom between the sites, with an empty site beside it, has sometimes just swung aside by about 1 Å, with its bonds whole. A small v is a vacancy.", "notes_with_values_in_HSE06_unless_they_name_another_method": ["In this host HSE06 traps a hole with no defect, about 0.11 eV from its band's edge. So a defect binds one only by as much as its level is deeper than that.", "Some of these results are doubtful; see the notes after them."], "band_gap_eV": {"HSE06": 5.72, "DD-r²SCAN": 6.58, "HISS": 6.58, "r²SCAN": 4.59}, "level_above_valence_band_eV": {"HSE06": 0.21, "DD-r²SCAN": 0.73, "HISS": 0.77}, "distance_between_the_minima_u½Å": {"HSE06": 4.36, "DD-r²SCAN": 4.54, "HISS": 4.64}, "longest_move_of_an_atom_Å": {"HSE06": 0.54, "DD-r²SCAN": 0.56, "HISS": 0.56}, "part_of_each_relaxation_energy_from_ions_beyond_the_cell_eV": 0.28, "states": [{"charge": 2, "net_spin_μB": 3, "structure_in_HSE06": "One Si lies 0.41 Å from a 7-fold site of Hf, with 6 O at 1.75 to 1.89 Å. One Sc lies on a 7-fold site of Hf, with 7 O at 2.08 to 2.69 Å. Those two atoms are 4.20 Å apart.", "relaxation_is_a_rough_one_from_an_extended_curve_in": "HSE06 and DD-r²SCAN", "relaxation_energy_eV": {"HSE06": 0.84, "DD-r²SCAN": 1.03, "HISS": 1.15}, "phonon_energy_meV": {"HSE06": 31, "DD-r²SCAN": 31, "HISS": 31}, "Huang_Rhys_factor": {"HSE06": 21.0, "DD-r²SCAN": 28.0, "HISS": 31.0}}, {"charge": 1, "net_spin_μB": 2, "structure_in_HSE06": "One Si lies 0.47 Å from a 7-fold site of Hf, with 5 O at 1.66 to 1.84 Å. One Sc lies on a 7-fold site of Hf, with 6 O at 2.06 to 2.18 Å. Those two atoms are 4.23 Å apart.", "relaxation_energy_eV": {"HSE06": 1.21, "DD-r²SCAN": 1.34, "HISS": 1.46}, "phonon_energy_meV": {"HSE06": 27, "DD-r²SCAN": 28, "HISS": 28}, "Huang_Rhys_factor": {"HSE06": 38.0, "DD-r²SCAN": 42.0, "HISS": 45.0}}], "electron_capture": {"reaction": "Sc_Hf–Si_Hf(+2) + e⁻ → Sc_Hf–Si_Hf(+1)", "centre": "attractive", "energy_released_eV": {"HSE06": 5.51, "DD-r²SCAN": 5.85, "HISS": 5.81}, "barrier_rests_on_an_extended_curve_in": "HSE06, DD-r²SCAN and HISS", "barrier_on_the_curves_eV": {"HSE06": "over 2.5", "DD-r²SCAN": "over 2.5", "HISS": "over 2.5"}, "Marcus's_barrier_eV": {"HSE06": "over 2.5", "DD-r²SCAN": "over 2.5", "HISS": "over 2.5"}, "emitted_light_eV": {"HSE06": 4.3, "DD-r²SCAN": 4.51, "HISS": 4.35}, "its_width_at_0_K_eV": {"HSE06": 0.44, "DD-r²SCAN": 0.45, "HISS": 0.45}, "no_cross_section": "No usable electron–phonon coupling was obtained."}, "hole_capture": {"reaction": "Sc_Hf–Si_Hf(+1) + h⁺ → Sc_Hf–Si_Hf(+2)", "centre": "repulsive", "energy_released_eV": {"HSE06": 0.21, "DD-r²SCAN": 0.73, "HISS": 0.77}, "barrier_rests_on_an_extended_curve_in": "DD-r²SCAN", "barrier_on_the_curves_eV": {"DD-r²SCAN": 0.04, "HISS": 0.06}, "Marcus's_barrier_eV": {"HSE06": 0.16, "DD-r²SCAN": 0.04, "HISS": 0.06}, "absorbed_light_that_frees_the_carrier_eV": {"HSE06": 1.42, "DD-r²SCAN": 2.07, "HISS": 2.23}, "no_cross_section": "No usable electron–phonon coupling was obtained."}, "agreement_between_methods": {"the_level_lies": {"in the gap's lower half": "HSE06, DD-r²SCAN and HISS"}, "the_lower_barrier_on_the_curves_is": {"the hole's": "HSE06, DD-r²SCAN and HISS"}, "the_electron's_capture_is": {"inverted": "HSE06, DD-r²SCAN and HISS"}, "the_hole's_capture_is": {"not inverted": "HSE06, DD-r²SCAN and HISS"}, "range_of_λ_among_the_hybrids_as_percent_of_its_mean": 24}, "atoms_in_HSE06": {"bonds_and_near_distances_that_change_most_Å_from_+2_to_+1": ["O6–Si1 1.893 → 2.638", "O5–Sc1 2.692 → 3.077", "O5–O13 2.48 → 2.09", "O4–Hf3 2.764 → 2.449", "Hf1–O6 2.378 → 2.120", "Hf2–O6 2.372 → 2.147", "O5–O11 3.04 → 3.25", "O5–Si1 1.865 → 1.722"], "columns": "atom | place at x = 0, in Å from the defect's middle | move to x = 1, in Å | moments at x = 0 and 1, in μB | Bader charges likewise", "nearest_atoms": ["Si1 | 1.53 -1.39 -0.38 | -0.16 -0.15 0.13 | 0.02 0.01 | 3.29 3.29", "Sc1 | -1.53 1.39 0.38 | -0.04 0.04 0.00 | 0.01 0.01 | 2.18 2.16", "O1 | -0.01 -2.23 -0.35 | -0.11 -0.05 0.03 | 0.05 0.01 | -1.47 -1.52", "O2 | 2.49 -2.62 -1.28 | -0.02 0.06 0.08 | 0.00 0.00 | -1.50 -1.53", "O3 | 0.86 -0.59 -1.84 | 0.04 -0.03 0.11 | 0.02 0.02 | -1.45 -1.47", "O4 | 2.24 -2.19 1.11 | -0.11 -0.24 0.08 | 0.06 0.00 | -1.47 -1.50", "O5 | 0.74 -0.04 0.63 | 0.34 -0.08 0.04 | 0.86 0.50 | -0.88 -1.18", "O6 | 2.92 -0.17 -0.79 | 0.36 0.23 -0.33 | 0.05 0.00 | -1.47 -1.38", "O7 | -2.02 -0.06 -1.03 | 0.01 0.01 0.01 | 0.00 0.00 | -1.40 -1.41", "O8 | -2.96 2.56 1.37 | -0.01 0.01 0.00 | 0.00 0.00 | -1.40 -1.40", "O9 | -0.53 2.15 2.06 | 0.00 -0.03 -0.02 | 0.07 0.09 | -1.33 -1.33", "O10 | -2.46 -0.10 1.58 | 0.00 0.00 0.00 | 0.00 0.00 | -1.40 -1.41", "O11 | -0.02 2.71 -0.45 | -0.02 0.02 0.02 | 0.72 0.71 | -0.89 -0.90", "O12 | -2.49 2.52 -1.25 | -0.01 0.01 0.00 | 0.00 0.00 | -1.40 -1.40", "O13 | 2.90 0.14 1.83 | -0.04 -0.05 -0.07 | 0.71 0.42 | -0.87 -1.09", "Hf1 | 4.19 -1.58 -2.23 | 0.00 0.07 0.00 | 0.00 0.00 | 2.77 2.78", "Hf2 | 1.95 1.00 -2.60 | 0.05 -0.02 0.03 | 0.00 0.00 | 2.78 2.78", "O14 | -0.10 -0.42 3.23 | -0.01 0.01 0.04 | 0.04 0.00 | -1.34 -1.36", "Hf3 | 1.02 -4.18 2.58 | 0.03 0.03 -0.03 | 0.00 0.00 | 2.75 2.76"]}, "curves_in_HSE06": {"columns": "x | Q in u½Å | the cell's energy in eV above its own minimum, of Sc_Hf–Si_Hf(+2) | of Sc_Hf–Si_Hf(+1). Brackets mark a point that the curve leaves out, as one charge's electrons are changing their state there or before it, and a dash one that wasn't obtained.", "points": ["-0.69 | -3.00 | 2.682 | –", "-0.56 | -2.44 | 1.463 | –", "-0.41 | -1.79 | 0.624 | –", "-0.33 | -1.44 | 0.354 | (1.473)", "0.00 | 0.00 | 0.000 | 0.926", "0.20 | 0.87 | 0.059 | 0.628", "0.40 | 1.75 | 0.180 | 0.394", "0.60 | 2.62 | 0.308 | 0.200", "0.80 | 3.49 | 0.417 | 0.057", "1.00 | 4.36 | (0.410) | 0.000", "1.32 | 5.77 | (0.606) | 0.198", "1.55 | 6.77 | (1.026) | 0.628", "1.79 | 7.83 | (1.807) | 1.425", "2.04 | 8.89 | (2.992) | 2.629"]}, "host_crystal": {"primitive_cell_Å": ["5.1136 0.0000 -0.0068", "0.0000 5.1816 0.0000", "-0.8647 0.0000 5.2237"], "supercell_matrix": [[-1, 2, -1], [1, 2, 1], [2, -1, -1]], "nearest_image_Å": 12.4, "means_over_directions_in_r²SCAN": {"optical_permittivity": 4.55, "static_permittivity": 17.6, "mean_longitudinal_optical_phonon_meV": 83}, "masses_of_one_band_and_valley_in_HSE06": {"electron": {"density_of_states": 1.6, "harmonic_mean": 1.3}, "hole": {"density_of_states": 3.1, "harmonic_mean": 2.7}}}, "notes_on_the_results": {"notes_with_values_in_HSE06_unless_they_name_another_method": ["The search for starts, in HSE06 or r²SCAN, met a state well under its own lowest Sc_Hf–Si_Hf(+2), at this charge or another, in which the host had rearranged further or another defect had formed. That state wasn't taken as a start.", "The search for starts, in HSE06 or r²SCAN, met a state well under its own lowest Sc_Hf–Si_Hf(+1), at this charge or another, in which the host had rearranged further or another defect had formed. That state wasn't taken as a start.", "In HSE06, DD-r²SCAN and HISS a second electron changes its orbital between the two states, so a real capture probably passes through an excited state.", "In r²SCAN a carrier spread over the cell on relaxing, so there are no values.", "With no defect, this host traps two holes in HSE06 as an O–O bond, and this level is little deeper than that, if at all. "]}, "run_times": ["HSE06 relaxation and search for lower electronic states in our DFT code, 3 runs (144 atoms): 44 to 64 s each on one H100.", "HSE06 in our DFT code: both charges' relaxations, the points of both curves, and the searches for lower electronic states (144 atoms): 358 s on one H100.", "HSE06 relaxation of the perfect supercell, and band edges in the primitive cell, in our DFT code (144 atoms): 19 s on one H200.", "DD-r²SCAN in our DFT code: both charges' relaxations, the points of both curves, and the searches for lower electronic states (144 atoms): 458 s on one H100.", "DD-r²SCAN relaxation of the perfect supercell, and band edges in the primitive cell, in our DFT code (144 atoms): 17 s on one H200.", "HISS in our DFT code: both charges' relaxations, the points of both curves, and the searches for lower electronic states (144 atoms): 453 s on one H100.", "HISS relaxation of the perfect supercell, and band edges in the primitive cell, in our DFT code (144 atoms): 49 s on one H200.", "r²SCAN in our DFT code: both charges' relaxations, the points of both curves, and the searches for lower electronic states (144 atoms): 2,712 s on 32 vCPUs (AMD EPYC 9755).", "r²SCAN relaxation of the perfect supercell, and band edges in the primitive cell, in our DFT code (144 atoms): 20 s on 32 vCPUs (AMD EPYC)."]}